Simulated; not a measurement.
{"formula": "Cr2Mn3Ga", "space_group": "P4/mmm", "property": "magnetic ground state among collinear orders", "method": {"name": "r²SCAN", "program": "dft", "known_error": "On metals of V to Ni other than oxides and halides in our tests, it told rightly whether a magnet has a net moment or is an antiferromagnet in 82 of 96, made strong magnets' net moments 14% too large on average, and gave moments to 13 of 22 that have no magnetic order. Its competing phases and elements may have used any of our builds. Put on one zero, their energies agreed within 0.13 meV per atom in nine of ten, but about one magnetic run in fifty ended in another state."}, "notes": ["The moments are spins alone, and a site's is that within a sphere whose radius is about 0.4 of its atom's shortest bond.", "A label such as Mn1 counts that element's sites, in the structure's order.", "Moments that are too large can reverse the polarisation's sign, as they do in iron.", "r²SCAN puts the magnetic metals Cr, Fe and Co too low in energy beside many of their compounds, so one that has been made can seem unstable, most of all where that element is among its competing phases.", "In our tests r²SCAN made most magnetic metals' net moments too large, a few by over half. A weak moment can be several times too large, and even a large one may not be real.", "r²SCAN's large moments on Cr or Mn made several metals' volumes over 5% too large in our tests."], "caution": "Some of these results are doubtful; see the notes after them.", "structure": {"cell": {"a": 3.097, "c": 8.985}, "sites": [["Cr", "2g", 0, 0, 0.1686], ["Mn", "1c", 0.5, 0.5, 0], ["Mn", "2h", 0.5, 0.5, 0.3296], ["Ga", "1b", 0, 0, 0.5]], "relaxed_in": "r²SCAN", "starting_structure": "a calculated one from the Alexandria database"}, "values": {"magnetic_order": "ferrimagnetic", "kind_of_order_is_decided_in_this_method": true, "net_moment_μB_per_formula_unit": 4.9, "magnetisation_T": 0.66, "site_moments_μB": {"Cr": -2.99, "Mn1": 3.77, "Mn2": 3.69, "Ga": -0.09}, "spin_polarisation_at_fermi_level_percent": -14, "list_of_orders": [{"order": "the ground state's order (spins opposed in all of the Cr–Mn2 pairs at 2.62 Å, all of the Cr–Mn1 pairs at 2.66 Å and none of the Mn2–Mn2 pairs at 3.08 Å)", "energy_meV_per_magnetic_atom": 0}, {"order": "spins opposed in all of the Cr–Mn2 pairs at 2.62 Å, all of the Cr–Mn1 pairs at 2.66 Å and 1/5 of the Mn2–Mn2 pairs at 3.08 Å", "energy_meV_per_magnetic_atom": 44}, {"order": "spins opposed in all of the Cr–Mn2 pairs at 2.62 Å, half of the Cr–Mn1 pairs at 2.66 Å and none of the Mn2–Mn2 pairs at 3.08 Å", "energy_meV_per_magnetic_atom": 131}]}, "ground_state": {"method": "r²SCAN", "program": "dft", "energy_above_hull_meV_per_atom": 57}, "notes_on_the_results": {"notes": ["By their coarse meshes of k-points, the list's energies can be several meV off.", "The polarisation is averaged over about 0.1 eV, and is negative since it favours the minority spin.", "Spins are opposed in all of the Cr–Mn2 pairs at 2.62 Å and in all of the Cr–Mn1 pairs at 2.66 Å.", "This is the lowest state found from 36 collinear starts. The list's distances and energies, per Cr or Mn atom, are from rougher runs with fewer k-points, on the structure relaxed from parallel spins. Some spins of a parallel start turned over by themselves, so there is no relaxed parallel state to compare with. The list leaves out further states, from +152 up."]}}